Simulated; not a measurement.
{"material": "A free film of wurtzite (P6₃mc) AlN with (10-10) faces, 6 layers of cations thick, in a 3×2 cell, at its crystal's own lattice, bare", "series": ["A free film of wurtzite (P6₃mc) AlN with (10-10) faces, 6 layers of cations thick, at its crystal's own lattice, bare. What changes is the cell, in which a larger one allows more reconstructions."], "method": "Plane-wave PAW DFT in VASP 6.6.1, with static nuclei and a 600 eV cutoff, on a neutral periodic film of Al72N72 with 14 Å of vacuum and a dipole correction. It was cut from the crystal's r²SCAN+rVV10 structure (indexed on a cell of 3.102, 3.102 and 4.970 Å at 90.0°, 90.0° and 120.0°), with a face of 9.305 × 9.939 Å at 90.0°. Energies are on a 2×1 k-mesh that is shifted off Γ. Levels are on a 2×2 one with Γ, which can miss a band's edge, and so are HSE06's energies, as differences from r²SCAN+rVV10's. One-shot HSE06 is HSE06's energy and levels on r²SCAN+rVV10's orbitals, without self-consistency. There is no vibrational energy, substrate or electrode. The learned potential PET-MAD, with an electrostatic term of ours, relaxed 749 arrangements of a face on 2 cuts of the crystal, with the inside held, and then 19 whole films. With its steps, r²SCAN+rVV10 relaxed 1 structure. No larger cell was searched, and no other phase unless the film fell into it. Every atom was free, with no symmetry. The other functionals' values are single points on that structure and on its crystal's. By our own marks, a film keeps its phase if at most a twentieth of its middle layers' bonds break, as few are new, and as vectors they lie within 0.28 Å of the crystal's on average. A bond that moves by over 1.2 Å counts as broken.", "known_errors": ["r²SCAN+rVV10's bare surface energies, as means over Wulff shapes, against 17 measured on oxides, nearly all by calorimetry on powders: 28% off on average (our mark is 25%), and 7 are too large in size; the changes between them are 79% off (mark 50%), and 37 of 49 go the right way. This missed our marks. The measurements disagree too: monoclinic ZrO2 has 3.45 J/m² by its heat of solution (Radha et al., 2009), and 1.93 by that of adsorbing water (Drazin and Castro, 2015).", "r²SCAN+rVV10's shifts of the outer atoms, against 18 from diffraction on TiO2, Al2O3, MgO and ZnO: 64% off on average (our mark is 40%), and 12 are too large in size; 16 of 18 have the right sign. This missed our marks.", "The crystals' ionisation energies in HSE06, one-shot or self-consistent, against 9 from photoemission on oxides and GaN: 7% off on average (our mark is 10%), and 3 are too large in size; the changes between them are 71% off (mark 50%), and 24 of 27 go the right way. This missed our marks.", "A search with twice the effort, from another seed, found a lower form, by over 0.02 J/m², in 0 of 40 bare films that keep their phase. The largest gain was 0.00 J/m², or 0% of their mean surface energy.", "The records give the forms so found, but a film with no such start may have missed as much.", "In PBEsol, Quantum ESPRESSO's energies for each area differ from VASP's by 1.1% on average, in 82 of our bare films.", "On average over the 39 of our bare AlN films that had both, one-shot HSE06 differs from self-consistent HSE06 by 0.2% in the energy for each area, +0.12 eV (+1.9%) in the ionisation energy and +0.01 eV (+0.3%) in the gap."], "thickness_at_the_crystal's_density_nm": 1.61, "r²SCAN+rVV10_phase": "Of the 144 bonds that its middle has as cut, it has broken 0, and it has made 0 new. As vectors they lie 0.01 Å from the crystal's. The coordination there is 4.0. So it keeps its phase.", "energies": {"about": "The film's energy over that of its crystal, for the area of its two faces, so it's their mean.", "surface_energy_J_per_m2": {"r²SCAN+rVV10": 2.643, "r²SCAN": 2.448, "PBEsol": 2.355, "LDA": 2.464, "one-shot HSE06": 2.363, "spread_as_percent_of_the_main_value": 11}, "the_compound's_usual_phase": "wurtzite (P6₃mc)", "the_film's_energy_over_that_phase's_crystal_meV_per_cation": {"r²SCAN+rVV10": 423.8, "r²SCAN": 392.5, "PBEsol": 377.6, "LDA": 395.1, "one-shot HSE06": 378.9}}, "r²SCAN+rVV10_stress": {"about": "The film's stress beyond its crystal's, as the mean of its two faces. It's positive where a face would shrink, and x is along the cell's first axis.", "surface_stress_N_per_m": {"xx": -2.75, "yy": -1.04, "xy": 0.0}}, "r²SCAN+rVV10_polarisation": {"cations'_mean_shift_against_the_anions_along_x_y_and_the_normal_A": {"in_the_crystal": [0.0, 0.588, 0.0], "in_the_film's_middle": [0.0, 0.589, 0.0]}, "about_that_shift": "The film's is the crystal's, plus the mean change in each middle cation's offset from the centre of the 5 anions that are its nearest in the unstrained crystal.", "that_shift_in_the_middle_along_the_crystal's_as_percent_of_it": 100}, "levels_eV": {"the_top's_vacuum_over_the_bottom's": {"r²SCAN+rVV10": 0.0, "r²SCAN": 0.0, "PBEsol": 0.0, "LDA": 0.0}, "about_the_edges": "Against the vacuum beside each face. The film's own edges are its last filled and first empty levels, wherever in the film they lie. The crystal's edges are those of the bulk, placed by the mean potential at the middle layers' cations, so they leave out surface states and confinement.", "the_film's_own_edges": {"r²SCAN+rVV10": {"top": {"ionisation_energy": 5.85, "electron_affinity": 2.64}, "bottom": {"ionisation_energy": 5.85, "electron_affinity": 2.64}, "gap": 3.21}, "one-shot HSE06": {"top": {"ionisation_energy": 6.46, "electron_affinity": 2.48}, "bottom": {"ionisation_energy": 6.46, "electron_affinity": 2.48}, "gap": 3.97}}, "the_crystal's_edges": {"r²SCAN+rVV10": {"top": {"ionisation_energy": 6.26, "electron_affinity": 1.34}, "bottom": {"ionisation_energy": 6.26, "electron_affinity": 1.34}, "gap": 4.92}, "one-shot HSE06": {"top": {"ionisation_energy": 6.83, "electron_affinity": 1.23}, "bottom": {"ionisation_energy": 6.82, "electron_affinity": 1.23}, "gap": 5.6}}}, "r²SCAN+rVV10_structure": {"about": "Coordinations are Hoppe's effective ones, with their weighted bond lengths. An anion's charge is Bader's, with its hydrogens'. A face's anions are those down to 1.2 Å under its outer layer of cations.", "space_group_within_0.05_A": "Pmc2_1", "its_cut_leaves_two_like_faces": true, "the_crystal": {"coordination": 4.0, "bond_A": 1.888, "bader_charge_e": 2.42, "anions": ["12 N on 4 cations at 1.89 Å, -2.42 e"]}, "layers_of_cations_from_the_top": {"coordination": [3.4, 4.0, 4.0, 4.0, 4.0, 3.4], "bond_A": [1.84, 1.888, 1.887, 1.887, 1.888, 1.84], "bader_charge_e": [2.38, 2.41, 2.42, 2.42, 2.41, 2.38]}, "spacings_between_them_A": [2.614, 2.675, 2.682, 2.675, 2.614], "their_changes_from_the_crystal's_percent": [-2.7, -0.4, -0.2, -0.4, -2.7], "each_face's_anions_and_any_foreign_ones_inside": {"top": ["6 N on 3 cations at 1.80 Å, -2.33 e", "6 N on 4 cations at 1.88 Å, -2.43 e"], "bottom": ["6 N on 3 cations at 1.80 Å, -2.33 e", "6 N on 4 cations at 1.88 Å, -2.43 e"]}, "cell_A": [[9.305, 0.0, 0.0], [0.0, 9.939, 0.0], [0.0, 0.0, 28.2]], "fractional_positions": {"N": "0.0001 0.4369 0.7523; 0.0001 0.9369 0.7523; 0.3335 0.4369 0.7523; 0.6668 0.4369 0.7523; 0.3334 0.9369 0.7523; 0.6668 0.9369 0.7523; 0.5001 0.6863 0.7224; 0.5001 0.1863 0.7224; 0.8334 0.6863 0.7224; 0.1668 0.6863 0.7224; 0.8334 0.1863 0.7224; 0.1667 0.1863 0.7224; 0.5001 0.4391 0.6586; 0.8334 0.9391 0.6586; 0.1667 0.9391 0.6586; 0.5001 0.9391 0.6586; 0.8334 0.4391 0.6586; 0.1667 0.4391 0.6586; 0.6667 0.6886 0.6269; 0.6667 0.1886 0.6269; 0.3334 0.6886 0.6269; 0.3334 0.1886 0.6269; 0.0001 0.6886 0.6269; 0.0001 0.1886 0.6269; 0.0001 0.4388 0.5635; 0.0001 0.9388 0.5635; 0.6667 0.9389 0.5635; 0.6667 0.4389 0.5635; 0.3334 0.4389 0.5635; 0.3334 0.9389 0.5635; 0.8334 0.1888 0.5317; 0.8334 0.6888 0.5317; 0.1667 0.6888 0.5317; 0.1667 0.1888 0.5317; 0.5001 0.1888 0.5317; 0.5001 0.6888 0.5317; 0.5001 0.4388 0.4683; 0.5001 0.9388 0.4683; 0.8334 0.4388 0.4683; 0.8334 0.9388 0.4683; 0.1667 0.9388 0.4683; 0.1667 0.4388 0.4683; 0.6667 0.6888 0.4365; 0.3334 0.1888 0.4365; 0.3334 0.6888 0.4365; 0.6667 0.1888 0.4365; 0.0001 0.1888 0.4365; 0.0001 0.6888 0.4365; 0.0001 0.4385 0.3731; 0.0001 0.9385 0.3731; 0.6668 0.4385 0.3731; 0.3335 0.4385 0.3731; 0.6668 0.9385 0.3731; 0.3334 0.9385 0.3731; 0.1667 0.6890 0.3414; 0.8335 0.1890 0.3414; 0.1668 0.1890 0.3414; 0.8334 0.6890 0.3414; 0.5001 0.1890 0.3414; 0.5001 0.6890 0.3414; 0.1668 0.4363 0.2776; 0.8335 0.4363 0.2776; 0.8335 0.9363 0.2776; 0.1668 0.9363 0.2776; 0.5001 0.4363 0.2776; 0.5001 0.9363 0.2776; 0.3334 0.6868 0.2477; 0.6668 0.1868 0.2477; 0.3335 0.1868 0.2477; 0.6668 0.6868 0.2477; 0.0001 0.1868 0.2477; 0.0001 0.6868 0.2477", "Al": "0.0001 0.7609 0.7451; 0.0001 0.2609 0.7451; 0.3334 0.7609 0.7451; 0.3334 0.2609 0.7450; 0.6668 0.7609 0.7450; 0.6668 0.2609 0.7450; 0.5001 0.4955 0.7251; 0.1668 0.4954 0.7251; 0.1668 0.9954 0.7251; 0.8335 0.9954 0.7251; 0.8335 0.4954 0.7251; 0.5001 0.9955 0.7251; 0.5001 0.2495 0.6573; 0.5001 0.7495 0.6573; 0.8334 0.7494 0.6573; 0.8334 0.2494 0.6573; 0.1667 0.2494 0.6573; 0.1667 0.7494 0.6573; 0.6668 0.4971 0.6275; 0.6668 0.9971 0.6275; 0.3334 0.9971 0.6275; 0.3334 0.4971 0.6275; 0.0001 0.4971 0.6275; 0.0001 0.9971 0.6275; 0.0001 0.7483 0.5632; 0.0001 0.2483 0.5632; 0.6667 0.2482 0.5632; 0.6667 0.7482 0.5632; 0.3334 0.7482 0.5632; 0.3334 0.2482 0.5632; 0.8334 0.4979 0.5319; 0.8334 0.9979 0.5319; 0.1667 0.9979 0.5319; 0.1667 0.4979 0.5319; 0.5001 0.4979 0.5319; 0.5001 0.9979 0.5319; 0.8334 0.2478 0.4681; 0.8334 0.7479 0.4681; 0.5001 0.7479 0.4681; 0.5001 0.2479 0.4681; 0.1667 0.7479 0.4681; 0.1667 0.2478 0.4681; 0.6667 0.4982 0.4368; 0.6667 0.9982 0.4368; 0.3334 0.4982 0.4368; 0.0001 0.4983 0.4368; 0.0001 0.9983 0.4368; 0.3334 0.9982 0.4368; 0.0001 0.2471 0.3725; 0.0001 0.7471 0.3725; 0.6668 0.7471 0.3725; 0.3334 0.2471 0.3725; 0.3334 0.7471 0.3725; 0.6668 0.2471 0.3725; 0.1668 0.4994 0.3427; 0.8334 0.4994 0.3427; 0.8334 0.9994 0.3427; 0.1668 0.9994 0.3427; 0.5001 0.4994 0.3427; 0.5001 0.9994 0.3427; 0.1668 0.7454 0.2749; 0.8335 0.2454 0.2749; 0.1668 0.2454 0.2749; 0.8335 0.7454 0.2749; 0.5001 0.2454 0.2749; 0.5001 0.7454 0.2749; 0.3334 0.5108 0.2550; 0.3334 0.0108 0.2550; 0.6668 0.5108 0.2550; 0.6668 0.0108 0.2550; 0.0001 0.5108 0.2549; 0.0001 0.0108 0.2549"}}, "run_times": ["a crystal's r²SCAN+rVV10 relaxation in VASP, with steps from PET-MAD (4 atoms): 162 s on 8 vCPUs (AMD EPYC).", "a search of the faces with the learned potential PET-MAD, 6 runs (24 to 144 atoms): 114 to 575 s each on 16 vCPUs (AMD EPYC, Intel Xeon).", "a film's r²SCAN+rVV10 relaxation in VASP, with steps from PET-MAD (24 atoms): 207 s on 16 vCPUs (AMD EPYC).", "a film's r²SCAN+rVV10 relaxation in VASP, with steps from PET-MAD (144 atoms): 991 s on 32 vCPUs (AMD EPYC).", "relaxations with the learned potential PET-MAD, 3 runs (24 to 144 atoms): 24 to 66 s each on 8 vCPUs (AMD EPYC, Intel Xeon).", "a film's single points in VASP, in r²SCAN+rVV10, r²SCAN, PBEsol and the LDA, with Bader's charges by critic2 (144 atoms): 1,545 s on 32 vCPUs (AMD EPYC).", "a film's one-shot HSE06 single point in VASP, after one in r²SCAN+rVV10 (144 atoms): 3,335 s on 32 vCPUs (AMD EPYC).", "a crystal's single points in VASP, in r²SCAN+rVV10, r²SCAN, PBEsol and the LDA, with Bader's charges by critic2 (24 atoms): 272 s on 16 vCPUs (AMD EPYC).", "a crystal's one-shot HSE06 single point in VASP, after one in r²SCAN+rVV10 (24 atoms): 249 s on 16 vCPUs (Intel Xeon).", "a crystal's single points in VASP, in r²SCAN+rVV10, r²SCAN, PBEsol and the LDA, with Bader's charges by critic2 (4 atoms): 229 s on 8 vCPUs (AMD EPYC).", "a crystal's one-shot HSE06 single point in VASP, after one in r²SCAN+rVV10 (4 atoms): 73 s on 8 vCPUs (AMD EPYC)."]}